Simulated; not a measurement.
{"formula": "Cu2FeSnSe4", "space_group": "I-42m", "property": "refractive index and optical absorption", "method": {"name": "r²SCAN by independent particles, moved to HSE06's gap, without excitons, local fields, phonons or spin–orbit coupling", "program": "dft", "known_error": "We have no test on magnets, and in our tests on 54 other crystals with direct gaps over 1.2 eV, it missed the refractive index measured below the gap by 3% on average."}, "notes": ["HSE06 can open a false gap in a magnetic chalcogenide, pnictide or intermetallic compound of V, Cr, Fe, Co or Ni that is really a metal, or make a real gap far too wide: in one of our tests three times the measured one.", "The onsets share the error of HSE06's gap. In our tests on 44 magnetic insulators of 3d metals, HSE06 missed the measured gap, mostly an edge of absorption, by 0.7 eV on average, and was usually too wide.", "The remaining notes are on the crystal's structure and ground state.", "r²SCAN can choose the wrong magnetic order, or give one to a crystal that really has none."], "caution": "Some of these results are doubtful; see the notes after them.", "values": {"refractive_index_at_long_wavelengths": 3.34, "electronic_permittivity": 11.1, "refractive_index_at_589_nm": 3.25, "refractive_index_at_589_nm_by_polarisation": {"across c": 3.0, "along c": 3.78}, "birefringence_at_long_wavelengths": 0.115, "birefringence_at_589_nm": 0.979, "abbe_number": null, "onset_of_direct_absorption_at_1_per_μm_eV": 1.07, "onset_above_band_gap_eV": 0.04, "onset_of_direct_absorption_at_10_per_μm_eV": 1.48, "direct_absorption_at_589_nm_per_μm": 42, "efficiency_of_an_ideal_solar_cell_0.5_μm_thick_by_direct_absorption_percent": 30.8}, "structure": {"cell": {"a": 5.73, "c": 11.207}, "sites": [["Cu", "4d", 0, 0.5, 0.25], ["Fe", "2a", 0, 0, 0], ["Sn", "2b", 0, 0, 0.5], ["Se", "8i", 0.2381, 0.2381, 0.1334]], "relaxed_in": "r²SCAN", "starting_structure": "a calculated one from the Materials Project"}, "ground_state": {"method": "r²SCAN", "program": "dft", "energy_above_hull_meV_per_atom": 15, "magnetic_order": "antiferromagnetic"}, "notes_on_the_results": {"notes": ["Every transition is moved up by 0.61 eV, which makes the least direct gap 1.03 eV, as in HSE06. That is also its band gap.", "The transition across r²SCAN's least direct gap is weak: its Kane energy 2|p|²/m is 0.26 eV, as a mean over polarisations (0.39 across c and 0.00 along c). The first transition at that point whose mean Kane energy is 1 eV or more lies 2.90 eV higher.", "Some polarisation reaches 1 per μm at 1.03 eV, and at 1.32 eV all of them do, a spread of 0.28 eV. By axis, it is first reached at 1.05 eV across c and 1.32 eV along c.", "Up to 8 eV, the mean ε₂, smoothed, has peaks of 13 at 2.0 eV, 8.5 at 5.0 eV and 8.5 at 7.5 eV.", "Light of 589 nm lies above the direct gap, so the index there is the real part of a complex one, which we haven't tested and which can change fast with the wavelength. The mean index doesn't rise from 656 nm to 486, where it is 4.00 and 2.69, so it has no Abbe number.", "Sunlight (AM1.5G) offers 46.4 mA/cm² above the band gap of 1.03 eV, of which a film 500 nm thick on a mirror, with no reflection at its front, absorbs 45.0. With only the radiative loss of a perfect absorber with that gap, a film's efficiency would be 30.8%. That is as uncertain as the absorption near the edge.", "The shift exceeds the gap that it corrects, so the strength of the absorption near the edge is uncertain. Where that absorption is strong, the index is uncertain too, even at long wavelengths. In a magnet one shift for all transitions is crude, and those within an ion's own shell, which colour many such crystals, are missing.", "The order of its spins splits polarisations that the given structure makes alike, so the spread of the onsets is unsure, and the birefringence may owe something to that order.", "The remaining notes are on the crystal's structure and ground state.", "Without a U, the gap in r²SCAN of a compound with moments on an open d shell can be several times too narrow."]}, "run_times": {"this_property": ["HSE06 single point with band energies (16 atoms, 3×3×3 k-mesh, bands at 5 k-points, spin-polarised): 4.2 min on 16 vCPUs (AMD EPYC).", "r²SCAN single point with independent-particle optics, 2 runs (16 atoms, 216 k-points, spin-polarised): 94 s (1 k-point for the optics, 31 empty bands) and 22 min (79 empty bands) on 16 vCPUs (AMD EPYC).", "Together these used 7.5 vCPU-hours."]}}